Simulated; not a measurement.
{"formula": "K2LiTiBr6", "space_group": "P2_1/c", "property": "Bader charges", "method": {"name": "r²SCAN+U+rVV10 (U = 1.4 eV on Ti), with Bader's analysis of the density", "program": "our DFT code", "known_error": "In our tests on over 100 crystals, our DFT code's and VASP's mean charges of an element differed by 0.01 e in the median, and by about 0.3 e at most, in perchlorates, where our DFT code's match a calculation with all the electrons."}, "notes": ["A Bader charge is not an oxidation state: in a salt it's usually smaller, and in an alloy it also counts how the atoms share the space.", "Our own script averages the atoms' charges, and gives any maximum of the density on a bond between two like atoms of a non-metal or metalloid to those atoms.", "The remaining notes are on the crystal's structure and ground state.", "In our tests on five chlorides and bromides, the gap in r²SCAN with a U was up to 1.5 eV too narrow.", "r²SCAN+U+rVV10 can choose the wrong magnetic order, or give one to a crystal that really has none.", "A U can give moments to a compound with one d electron that really has none, as it does the metal SrVO₃, and VO₂, whose ions really pair."], "caution": "The crystal's structure or ground state is in some doubt; see the notes after the results.", "structure": {"cell": {"a": 7.21, "b": 7.491, "c": 12.652, "beta": 124.82}, "sites": [["K", "4e", 0.2277, 0.069, 0.7517], ["Li", "2a", 0, 0, 0], ["Ti", "2d", 0.5, 0, 0.5], ["Br", "4e", 0.1681, 0.1938, 0.4623], ["Br", "4e", 0.2697, 0.7077, 0.4645], ["Br", "4e", 0.3337, 0.0042, 0.2572]], "relaxed_in": "r²SCAN+U+rVV10 (U = 1.4 eV on Ti)", "starting_structure": "a calculated one from the Alexandria database"}, "values": {"mean_charges_e": {"K": 0.85, "Li": 0.92, "Ti": 1.82, "Br": -0.74}, "mean_basin_volumes_Å3": {"K": 21.2, "Li": 4.0, "Ti": 10.4, "Br": 37.3}}, "ground_state": {"method": "r²SCAN+U+rVV10", "program": "our DFT code", "energy_above_hull_meV_per_atom": 0, "magnetic_order": "ferromagnetic", "kind_of_order_is_decided_in_this_method": false}, "notes_on_the_results": {"notes": ["The remaining notes are on the crystal's structure and ground state.", "The magnetic order is undecided, since the lowest states are too close to rank with confidence. The spins lie 7.2 Å or more apart and hardly couple, so they would be paramagnetic at all but the lowest temperatures.", "The gap depends on the order: in r²SCAN+U+rVV10 and on the same k-points, another state, with opposed spins and no net moment, has a gap that is 0.07 eV wider."]}, "run_times": {"this_property": ["Our DFT code, r²SCAN+U+rVV10 single point with Bader charges (20 atoms, 96 k-points, spin-polarised): 1.9 min on 16 vCPUs (Intel Xeon)."]}}